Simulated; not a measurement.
{"formula": "K2Pt(H2O2)(CN)4", "space_group": "C2/c", "property": "elastic stiffness", "method": {"name": "r²SCAN, from the stresses under strains of about 1% with the atoms relaxed, at 0 K", "program": "dft", "known_error": "In our tests of r²SCAN on semiconductors and insulators without moments, the bulk modulus was typically 6% from the measured one (167 crystals), and the shear modulus 4%, mostly too high (57)."}, "notes": ["The constants are the independent ones, in Voigt's notation, with x along a and y in the plane of a and b.", "The first three moduli are a polycrystal's, as Hill's means of Reuss's and Voigt's bounds, and they give the sound speeds and the Debye temperature. The hydrostatic bulk modulus is a single crystal's, in the limit of zero pressure. The minimum conductivity is Cahill's estimate of what vibrations alone would carry in the same solid fully disordered, at high temperature, and isn't the crystal's.", "An elastically stable crystal can still have unstable vibrations.", "The values leave out spin–orbit coupling.", "The remaining notes are on the crystal's structure and ground state.", "In our tests on compounds of Rh, Ir, Pd, Pt or Au with oxygen or a halogen, the gap in r²SCAN was typically 30 to 50% narrower than HSE06's, which may itself be too wide.", "With spin–orbit coupling a gap in r²SCAN is usually too narrow, so it needn't be nearer the real one than the gap without."], "values": {"bulk_modulus_GPa": 18.9, "shear_modulus_GPa": 8.0, "young_modulus_GPa": 21.1, "poisson_ratio": 0.31, "elastically_stable": true, "elastic_constants_GPa": {"C11": 39.7, "C12": 19.8, "C13": 10.3, "C22": 43.8, "C23": 14.4, "C33": 18.7, "C44": 6.3, "C55": 8.4, "C66": 8.4, "C15": 1.1, "C25": -2.9, "C35": -1.7, "C46": -1.2}, "density_g_per_cm3": 2.89, "hydrostatic_bulk_modulus_GPa": 16.6, "bulk_modulus_bounds_GPa": [16.6, 21.2], "shear_modulus_bounds_GPa": [7.6, 8.5], "universal_anisotropy_index": 0.89, "bulk_over_shear_modulus": 2.36, "young_moduli_along_x_y_z_GPa": [28.9, 27.9, 13.4], "linear_compressibilities_along_x_y_z_per_TPa": [11.5, 3.27, 45.4], "longitudinal_sound_speed_km_per_s": 3.2, "transverse_sound_speed_km_per_s": 1.66, "mean_sound_speed_km_per_s": 1.86, "debye_temperature_K": 221, "minimum_lattice_thermal_conductivity_W_per_m_K": 0.58}, "structure": {"cell": {"a": 13.403, "b": 11.192, "c": 6.532, "beta": 105.38}, "sites": [["K", "8f", 0.1666, 0.358, 0.1994], ["Pt", "4a", 0, 0, 0], ["C", "8f", 0.0537, 0.1651, 0.5182], ["C", "8f", 0.1429, 0.0634, 0.0742], ["O", "8f", 0.0558, 0.4442, 0.7903], ["N", "8f", 0.0839, 0.2629, 0.5251], ["N", "8f", 0.2267, 0.1014, 0.1172], ["H", "8f", 0.0757, 0.3838, 0.6977]], "relaxed_in": "r²SCAN", "starting_structure": "a calculated one from the Open Quantum Materials Database"}, "ground_state": {"method": "r²SCAN", "program": "dft", "energy_above_hull_meV_per_atom": 330, "magnetic_order": "none"}, "run_times": {"this_property": ["r²SCAN relaxation in a fixed cell for the elastic constants, 9 runs (30 atoms, 45 k-points): from 14 s to 32 s (both of those: 6 steps) on 16 vCPUs, summing to 3.4 min."]}}